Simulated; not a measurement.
{"formula": "La2Sc2O", "space_group": "P4/mmm", "property": "Bader charges", "method": {"name": "r²SCAN, with Bader's analysis of the density", "program": "our DFT code", "known_error": "In our tests on over 100 crystals, our DFT code's and VASP's mean charges of an element differed by 0.01 e in the median, and by about 0.3 e at most, in perchlorates, where our DFT code's match a calculation with all the electrons."}, "notes": ["Sites are numbered by element in the order of the structure's list, and are given only where an element's atoms differ by 0.05 e or more.", "A Bader charge is not an oxidation state: in a salt it's usually smaller, and in an alloy it also counts how the atoms share the space.", "Our own script averages the atoms' charges, and gives any maximum of the density on a bond between two like atoms of a non-metal or metalloid to those atoms.", "Electrons between the atoms, as in an electride, count as an atom's unless the density has a maximum there."], "values": {"mean_charges_e": {"La": 0.59, "Sc": 0.15, "O": -1.48}, "charges_of_unlike_sites_e": {"Sc1": 0.52, "Sc2": -0.22}, "mean_basin_volumes_Å3": {"La": 29.2, "Sc": 24.7, "O": 13.0}}, "structure": {"cell": {"a": 5.368, "c": 4.193}, "sites": [["La", "2e", 0, 0.5, 0.5], ["Sc", "1a", 0, 0, 0], ["Sc", "1c", 0.5, 0.5, 0], ["O", "1b", 0, 0, 0.5]], "relaxed_in": "r²SCAN", "starting_structure": "a calculated one from the Alexandria database"}, "ground_state": {"method": "r²SCAN", "program": "our DFT code", "energy_above_hull_meV_per_atom": 3, "magnetic_order": "none"}, "run_times": {"this_property": ["Our DFT code, r²SCAN single point with Bader charges (5 atoms, 768 k-points): 20 s on 4 vCPUs (AMD EPYC)."]}}